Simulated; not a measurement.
{"formula": "Sr3Ir2Ge3", "space_group": "Cmcm", "property": "orbital make-up of the electronic states", "method": {"name": "r²SCAN, with Löwdin's projections of the states", "program": "our DFT code", "known_error": "In our tests on 61 crystals, our DFT code and VASP agreed within 0.05 eV on a centre and 1 point on a share nine times in ten, but another choice of orbitals often changes a share by 10 to 60% of itself, and typically moves a centre by 0.1 eV, or by 0.3 for an early metal's d and 0.7 for a metal's p."}, "notes": ["Our DFT code projects the states on free atoms' orbitals, made orthogonal by Löwdin's method, and our own script averages over energy, so counts and shares are approximate.", "A shell's centre is the mean energy of the middle 80% of its filled states, over all its element's atoms, and its marks are the means around their 10% and 90% points. Its count includes its share of the bonds, so a formally empty shell has one too.", "Energies are from the Fermi level, and states are counted down to −12 eV, or −17 for Ge 4s and Ge 4p. A shell may have gaps between its marks, so its centre is a mean and needn't be a level. Weight in a distant band can pull a mark far out, and the centre too.", "Densities of states are of both spins, and are converged to about 5%, except beside narrow peaks and in dips. Those at the Fermi level are averaged over about 0.1 eV, so beside a steep edge they take in its tail.", "The rest of the states lies in shells that aren't named, such as most elements' outer s, or in no orbital, as between the atoms. Most metals' empty p shells aren't projected on, so their neighbours' counts and shares take in part of that weight.", "The empty d shell of Sr is projected on for the shares, and not for the counts.", "The d shell of Sr is wide enough to take in part of the neighbours' states, so its weight at the Fermi level can be too high.", "These states are calculated without spin–orbit coupling, which would split Ir 5d."], "structure": {"cell": {"a": 4.402, "b": 11.515, "c": 15.083}, "sites": [["Sr", "4c", 0, 0.1362, 0.25], ["Sr", "8f", 0, 0.4317, 0.1074], ["Ir", "8f", 0, 0.2807, 0.6038], ["Ge", "4c", 0, 0.8307, 0.25], ["Ge", "8f", 0, 0.1627, 0.0408]], "relaxed_in": "r²SCAN", "starting_structure": "a calculated one from the Alexandria database"}, "values": {"filled_shells": {"Ir 5d": {"electrons_per_atom": 8.3, "centre_eV": -2.59, "lower_mark_eV": -4.4, "upper_mark_eV": -1.0}, "Ge 4s": {"electrons_per_atom": 1.6, "centre_eV": -8.6, "lower_mark_eV": -10.1, "upper_mark_eV": -4.4}, "Ge 4p": {"electrons_per_atom": 3.2, "centre_eV": -2.65, "lower_mark_eV": -4.8, "upper_mark_eV": -0.4}}, "states_at_the_fermi_level_per_eV_per_atom": 0.49, "mean_states_per_eV_per_atom_in_ranges_from_the_fermi_level": {"−1.5 to 0 eV": 0.57, "−0.3 to 0 eV": 0.61, "0 to 0.3 eV": 0.62, "0 to 1.5 eV": 0.47}, "shares_at_the_fermi_level_percent": {"Ge 4p": 37, "Ir 5d": 27, "Sr 4d": 25, "Ge 4s": 2, "the rest": 9}, "states_at_the_fermi_level_per_eV_per_atom_of_its_element": {"Sr 4d": 0.33, "Ir 5d": 0.53, "Ge 4s": 0.029, "Ge 4p": 0.49}}, "ground_state": {"method": "r²SCAN", "program": "our DFT code", "energy_above_hull_meV_per_atom": 67, "magnetic_order": "none"}, "notes_on_the_results": {"notes": ["Within 1.5 eV of the Fermi level the density of states, per eV and atom and averaged over about 0.1 eV, is highest (0.74) at −0.50 eV. Within 1.5 eV of the Fermi level it is lowest (0.33) at +1.10 eV."]}, "run_times": {"this_property": ["Our DFT code, r²SCAN single point with density of states, 2 runs (16 atoms, 243 k-points, 1,280-point k-mesh for the density of states): 94 s to 2.7 min each on 16 vCPUs (Intel Xeon).", "Of these, the runs added for the analysis of the shells (methods run: r²SCAN) used 25 vCPU-minutes.", "Of these, the runs added for the analysis of the Fermi level (methods run: r²SCAN) used 43 vCPU-minutes.", "A calculation may also rest on runs that weren't added for it."]}}